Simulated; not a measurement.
{"formula": "K2Co3Se4", "space_group": "Fmmm", "property": "magnetocrystalline anisotropy and orbital moments", "method": {"name": "r²SCAN with spin–orbit coupling, in the projected form, by second variation, without the spins' canting", "program": "dft", "known_error": "Our tests hardly cover such a crystal, and so don't give its error. r²SCAN has no unique form for spins that can tilt. On 60 random magnets with small cells, in the DFT code but with older PAW data and coarser k-meshes, the spin–orbit part in its multicollinear form, which we trust less, differed from the projected form's by a median of 21%, and had the other sign for 6."}, "notes": ["These values belong to the calculated collinear order, which may well not be the real one, and another order would have others.", "The anisotropy is for 0 K, and includes the dipolar energy. We haven't tested the orbital moments against measurements.", "The remaining notes are on the crystal's structure and ground state.", "r²SCAN can choose the wrong magnetic order, or give one to a crystal that really has none."], "caution": "Some of these results are doubtful; see the notes after them.", "structure": {"cell": {"a": 5.926, "b": 10.195, "c": 13.732}, "sites": [["K", "8i", 0, 0, 0.3495], ["Co", "4a", 0, 0, 0], ["Co", "8e", 0.25, 0.25, 0], ["Se", "16m", 0, 0.1663, 0.1149]], "relaxed_in": "r²SCAN", "starting_structure": "a calculated one from the Alexandria database"}, "values": {"anisotropy_constant_MJ_per_m3": 0.066, "anisotropy_energy_meV_per_magnetic_atom": 0.028, "easy_axis": "c", "hard_axis": "b", "direction_is_clear_of_the_known_error": false, "orbital_moments_μB": {"spins along c": {"Co1": 0.082, "Co2": 0.082}, "spins along a": {"Co1": 0.022, "Co2": 0.03}}}, "ground_state": {"method": "r²SCAN", "program": "dft", "energy_above_hull_meV_per_atom": 72, "magnetic_order": "antiferromagnetic", "kind_of_order_is_decided_in_this_method": false}, "notes_on_the_results": {"notes": ["In the calculated order, spins are parallel out to 5.93 Å, and opposed in all of the Co2–Co2 pairs at 6.87 Å and in all of the Co1–Co2 pairs at 7.47 Å. An element's sites are numbered as they come in the structure. The real crystal's pattern can be another.", "These values may be far off, even in sign, since it is an insulator whose Co has 4 of one spin's d orbitals, and 2 of the other's, over 80% full.", "Spin–orbit coupling is added to the collinear state by second variation. In r²SCAN the spin moments within atomic spheres are Co1 ±1.02, Co2 ±1.02 μB. Without spin–orbit coupling, and on a rough k-mesh, the gap is about 1.2 eV.", "The easiest direction comes out as c. Spins along a cost 0.0284 meV per magnetic atom more, and along b, the hardest, 0.0366. The barrier between the first two is K = 0.066 MJ/m³. K is less than semilocal functionals usually miss by in an insulator, so which direction is easier isn't settled.", "In meV per magnetic atom, the energy along a less that along c is made of +0.0400 from spin–orbit coupling in second variation and −0.0116 from the dipolar fields between the atoms (without a sample's shape). Half the change in each element's spin–orbit energy is K +0.0011, Co +0.0935, Se −0.0546. That splits what two elements cause together equally between them, and would add up to the first part if second order were exact.", "Orbital moments are means over a site's atoms, projected on orthogonalised (Löwdin) atomic orbitals, in second variation, and positive where parallel to the atom's spin.", "The dipolar part is summed over the spin density of the run without spin–orbit coupling. It leaves out each atom's field on itself, taking an atom to be all the points that lie nearest to it.", "In its projected form, r²SCAN sees the spin density only along the direction that is being tested, so a tilt of the spins away from that direction has no exchange field. Symmetry lets the spins cant when they lie along some of these directions. The projected form leaves out the energy of that canting, which can exceed the whole anisotropy, and reverse its sign. Second variation in the multicollinear form, which includes canting but can also give an ion a false anisotropy, above all one of spin ½, would make the whole energy along a less that along c −0.99 meV per magnetic atom, in place of +0.03, and a the easiest direction.", "The finest k-mesh has 256 points, with a smearing of 0.05 eV. The directions are compared by their free energies at that smearing. The PAW data and the cutoff, of 561 eV, are the defaults of the DFT code.", "The remaining notes are on the crystal's structure and ground state.", "The crystal lies 72 meV per atom above another structure of this formula, one from our own calculations in space group Ibam.", "The magnetic order is undecided, since the lowest states are too close to rank with confidence.", "The gap depends on the order: in r²SCAN and on the same k-points, another state, with a net moment of 3.0 μB per formula unit, has a gap that is 0.19 eV narrower.", "Without a U, the gap in r²SCAN of a compound with moments on an open d shell can be several times too narrow."]}, "run_times": {"this_property": ["r²SCAN single point (18 atoms, 32 k-points, spin-polarised): 11 s on 8 vCPUs (Intel Xeon).", "NumPy and SciPy, dipolar sum over the spin density: 8 s on 8 vCPUs (Intel Xeon).", "r²SCAN single point with force-theorem magnetic anisotropy, continued from the converged state, 3 runs (18 atoms, 32 k-points, spin-polarised): from 44 s to 2.6 min (256-point k-mesh for the non-self-consistent bands) on 8 vCPUs (Intel Xeon), summing to 5.5 min.", "Together these used 47 vCPU-minutes."]}}